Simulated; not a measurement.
{"formula": "NaPu(PO4)2", "space_group": "C2/m", "property": "magnetic ground state among collinear orders", "method": {"name": "r²SCAN", "program": "dft", "known_error": "On compounds of Ce, Yb and the actinides in our tests, it told rightly whether a magnet has a net moment or is an antiferromagnet in 29 of 41, and gave moments to 30 of 43 that have no magnetic order."}, "notes": ["The moments are spins alone, and a site's is that within a sphere whose radius is about 0.4 of its atom's shortest bond.", "A label such as O1 counts that element's sites, in the structure's order.", "The values with spin–orbit coupling rest on a further run, with no atom moved and the spins started along c. All the others leave it out. A small change in an actinide's spin doesn't show that the coupling matters little.", "A partly filled 5f shell has several states in r²SCAN, and a calculation can end in one that is up to 0.1 eV per atom above the lowest, with another gap and another ranking of the magnetic orders.", "The moments on plutonium are the spins alone, without the orbital moment, which opposes the spin and is usually as large or larger. The real moments on plutonium, and their order, may be quite different, or they may vanish.", "r²SCAN puts the filled 5f levels of plutonium too high and the empty ones too low, so the real gap may be much wider than r²SCAN's, as it was by 1.5 to 2 eV in our tests of three dioxides."], "caution": "Some of these results are doubtful; see the notes after them.", "structure": {"cell": {"a": 8.4, "b": 5.52, "c": 7.456, "beta": 91.62}, "sites": [["Na", "2a", 0, 0, 0], ["Pu", "2c", 0, 0, 0.5], ["P", "4i", 0.3494, 0, 0.2712], ["O", "4i", 0.245, 0, 0.4431], ["O", "4i", 0.2572, 0, 0.1002], ["O", "8j", 0.041, 0.2719, 0.7055]], "relaxed_in": "r²SCAN", "starting_structure": "a calculated one from the Alexandria database"}, "values": {"magnetic_order": "ferromagnetic", "kind_of_order_is_decided_in_this_method": false, "net_moment_μB_per_formula_unit": 3.0, "magnetisation_T": 0.2, "site_moments_μB": {"Pu": 2.82, "O1": -0.04, "O3": -0.03}, "with_spin_orbit": {"sizes_of_spin_moments_μB": {"Pu": 2.64}, "net_spin_moment_μB_per_formula_unit": 2.85}, "without_it_on_the_same_k_points": {"sizes_of_spin_moments_μB": {"Pu": 2.82}, "net_spin_moment_μB_per_formula_unit": 3.0}, "list_of_orders_from_another_structure_or_filling": [{"order": "spins opposed in half of the Pu–Pu pairs at 5.03 Å and none at 7.42 Å", "energy_meV_per_magnetic_atom": -0.2}, {"order": "spins opposed in half of the Pu–Pu pairs at 5.03 Å and all at 7.42 Å", "energy_meV_per_magnetic_atom": -0.2}, {"order": "parallel spins", "energy_meV_per_magnetic_atom": 0}, {"order": "spins opposed in none of the Pu–Pu pairs at 5.03 Å and all at 7.42 Å", "energy_meV_per_magnetic_atom": 0.1}, {"order": "spins opposed in all of the Pu–Pu pairs at 5.03 Å and all at 7.42 Å", "energy_meV_per_magnetic_atom": 0.8}]}, "ground_state": {"method": "r²SCAN", "program": "dft", "energy_above_hull_meV_per_atom": 86}, "notes_on_the_results": {"notes": ["By their coarse meshes of k-points, the list's energies can be several meV off.", "The runs in the list of orders had another structure, spin state or filling of the orbitals than the ground state, so their energies don't measure the coupling of its spins.", "The magnetic order is undecided, since an order that lay near or below parallel spins in rougher runs has no final run on this structure. The values are for the lowest that has one.", "This is the lowest state found from seven collinear starts. The list's distances and energies, per Pu, are from rougher runs with fewer k-points, on the structure to which parallel spins first relaxed. With the two compared states relaxed and with the full k-points, the best other state lies 2.4 meV per Pu higher. The list leaves out further states, from +0.9 up.", "Parallel spins gain 31 meV per Pu by a distortion that changes the crystal's symmetry, to which an opposed order led. Much of that gain may come from another filling of the f orbitals, and not from the atoms' moves.", "A distortion to a lower symmetry strains the crystal by up to 0.7% and shifts atoms by up to 0.06 Å, which is averaged out in the structure that is given.", "Another order, which lay 0.2 meV per Pu below parallel spins in the rougher runs, has no final run on this state's structure. So their lead may be smaller."]}}